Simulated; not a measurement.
{"formula": "C14H28CdN2O12S2", "space_group": "P-1", "property": "spin–orbit splittings at the band edges", "method": {"name": "r²SCAN with spin–orbit coupling", "program": "dft", "known_error": "In our tests on 11 semiconductors with no atom heavier than tellurium, r²SCAN's split-off energies were typically 5% under the measured ones (in Carrier and Wei, arXiv:cond-mat/0403409), while its gaps are usually too narrow, and its spin splittings have had only one test against measurement (Sakano et al., arXiv:1205.3005)."}, "notes": ["The bands, and so the gap, were made self-consistent with spin–orbit coupling, with no atom moved.", "The crystal has an inversion, which with time reversal keeps every level twofold, so no band's spins are split.", "Coordinates of k are in the reciprocal axes of the conventional cell.", "The remaining notes are on the crystal's structure and ground state.", "In a crystal of molecules, the gap in r²SCAN+rVV10 was typically 35 to 45% narrower than by G₀W₀ in our tests."], "structure": {"cell": {"a": 6.639, "b": 8.115, "c": 10.872, "alpha": 81.67, "beta": 78.04, "gamma": 74.85}, "sites": [["N", "2i", 0.3116, 0.5967, 0.8124], ["H", "2i", 0.006, 0.5768, 0.5816], ["H", "2i", 0.0773, 0.2149, 0.6038], ["H", "2i", 0.1626, 0.6784, 0.8283], ["H", "2i", 0.1613, 0.9756, 0.3007], ["H", "2i", 0.1865, 0.6493, 0.0999], ["H", "2i", 0.2508, 0.422, 0.7096], ["H", "2i", 0.3079, 0.1541, 0.8839], ["H", "2i", 0.3198, 0.5023, 0.8872], ["H", "2i", 0.3766, 0.7425, 0.0531], ["H", "2i", 0.3938, 0.9735, 0.8333], ["H", "2i", 0.4226, 0.667, 0.8098], ["H", "2i", 0.4283, 0.256, 0.4321], ["H", "2i", 0.5156, 0.4452, 0.6759], ["H", "2i", 0.4831, 0.9571, 0.388], ["Cd", "1a", 0, 0, 0], ["C", "2i", 0.0645, 0.776, 0.4342], ["C", "2i", 0.1116, 0.6587, 0.5371], ["C", "2i", 0.1982, 0.8835, 0.3802], ["C", "2i", 0.2953, 0.6452, 0.5849], ["C", "2i", 0.349, 0.5143, 0.6928], ["C", "2i", 0.379, 0.8733, 0.4297], ["C", "2i", 0.4284, 0.754, 0.5309], ["O", "2i", 0.0882, 0.1746, 0.1242], ["O", "2i", 0.1258, 0.4558, 0.1464], ["O", "2i", 0.2223, 0.7592, 0.0664], ["O", "2i", 0.2655, 0.067, 0.8477], ["O", "2i", 0.3529, 0.295, 0.9763], ["O", "2i", 0.4003, 0.2047, 0.193], ["S", "2i", 0.2409, 0.2839, 0.1114]], "relaxed_in": "r²SCAN+rVV10", "starting_structure": "a measured one from the Crystallography Open Database"}, "values": {"r²SCAN_gap_without_the_coupling_eV": 4.43, "r²SCAN_gap_with_the_coupling_eV": 4.44, "valence_top_at": "zone-boundary point k = (0.5, 0.5, 0.5)", "conduction_bottom_at": "zone-boundary point k = (0, 0, 0.5)", "valence_spin_splitting_meV": 0, "valence_spin_splitting_coefficient_α_eV_Å": 0, "conduction_spin_splitting_meV": 0, "conduction_spin_splitting_coefficient_α_eV_Å": 0}, "ground_state": {"method": "r²SCAN+rVV10", "program": "dft", "energy_above_hull_meV_per_atom": 122, "magnetic_order": "none"}, "notes_on_the_results": {"notes": ["Without the coupling, neither edge is a threefold level that lies clear of the other bands, so no split-off energy is given."]}, "run_times": {"this_property": ["r²SCAN single point, 2 runs (59 atoms): 14 s (18 k-points) and 24 s (72 k-points) on 16 vCPUs (Intel Xeon).", "r²SCAN single point with band energies, 2 runs (59 atoms, 18 k-points): 30 s (bands at 47 k-points) and 72 s (bands at 105 k-points) on 16 vCPUs (Intel Xeon).", "r²SCAN+SOC single point with band energies (59 atoms, 18 k-points, with a search for the band edges over many further k-points): 27 s on 16 vCPUs (Intel Xeon).", "Together these used 45 vCPU-minutes."]}}